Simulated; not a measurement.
{"material": "amorphous Ti₀.₆Nd₀.₄O₁.₈ on InGaP₂", "family": "amorphous insulators on silicon, germanium and other cubic channels", "design": {"channel": "InGaP2", "host": "Ti", "guest": "Nd", "share": 0.4, "nitrogen": 0}, "what": "one cell of amorphous Ti₀.₆Nd₀.₄O₁.₈", "formula": "Nd14Ti21O63", "method": "Quenched from the melt with the learned potential PET-MAD, which also gave the vibrations, and relaxed with its cell in r²SCAN (our DFT code). The gap with vibrations is from one snapshot, so its difference from the gap at rest is noisy. A gap is at Γ. It passes over one filled level for every 20 anions, and up to as many empty ones that are spread over fewer than ten atoms. The optical permittivity is from r²SCAN in VASP.", "check_against_measurements": {"summary": "This method failed its check, against internal photoemission from one group on 12 channels and photoemission from seven groups on silicon. Between channels, a change in the insulator's conduction edge over the channel's valence edge was 0.68 eV off (root mean square), where 0.5 was allowed and predicting no change gives 0.70. A change of insulator was 0.69 eV off for electrons, against 0.64, and 0.87 for holes, against 0.92. Without silica, both were about twice as far off as predicting no change. Against internal photoemission, the conduction edges of insulators other than silica lay 0.5 eV too low on silicon, on average, and 0.5 eV too high on germanium. Barriers for holes were 0.7 eV too high on average, and Al₂O₃'s and HfO₂'s on silicon 0.9 to 2.3 eV too high. Nine of the alloy channels weren't compared, SiGe among them. The channel's gap, which the barrier for electrons subtracts, is unchecked, as are the density, the permittivity and the bonds.", "properties": {}}, "known_limit": "Where our DFT code holds a lanthanide's 4f shell in the core, it uses pslibrary's PAW files with an added f projector. That projector was set by agreement with VASP, so a repeat in VASP isn't wholly independent.", "caveats": ["The learned potential treated Nd as La. DFT has Nd with its 4f shell in the core, so the edges leave out any 4f levels.", "By our own rule, a cell is partly crystallised if its cations' strongest Bragg peak is over half a perfect crystal's. Glassy ones have 0.15 to 0.4 of it, and some lie between.", "The hybrid's gaps of these glasses can miss those of real films by about 2 eV either way. Silica's is 9.9 eV against a measured 8.9 (Afanas'ev and Stesmans, 2000)."], "quench_ps": 15.0, "partly_crystallised": false, "density_g_cm3": 5.075, "optical_permittivity_zz": 4.547, "gap_ev": {"r2scan": 3.477, "hse06": 4.687, "dielectric_dependent_pbe0": 5.164, "dielectric_dependent_pbe0_with_vibrations": 4.989}, "cations": {"Nd": {"anions_around": 7.714, "median_bond_angstrom": 2.472}, "Ti": {"anions_around": 5.333, "median_bond_angstrom": 1.921}}, "largest_force_left_ev_angstrom": 0.047, "structure_from_learned_potential": {"lattice_angstrom": [[11.108, 0.0, 0.0], [0.0, 11.108, 0.0], [0.0, 0.0, 11.108]], "sites_fractional": [["Nd", 0.1618, 0.0596, 0.3174], ["Nd", 0.4739, 0.6887, 0.5696], ["Nd", 0.9341, 0.6062, 0.1686], ["Ti", 0.8478, 0.2579, 0.6753], ["Ti", 0.9813, 0.9361, 0.8253], ["O", 0.5647, 0.4099, 0.1733], ["O", 0.888, 0.5428, 0.9721], ["Nd", 0.7614, 0.8145, 0.6083], ["O", 0.8391, 0.0323, 0.1914], ["O", 0.0634, 0.2356, 0.03], ["O", 0.7868, 0.6465, 0.7392], ["O", 0.177, 0.7332, 0.0809], ["O", 0.6954, 0.6086, 0.183], ["Nd", 0.6657, 0.4728, 0.3621], ["O", 0.3849, 0.5083, 0.5253], ["O", 0.9046, 0.8091, 0.0817], ["O", 0.9077, 0.967, 0.4115], ["O", 0.6076, 0.2797, 0.4019], ["Ti", 0.2804, 0.4208, 0.4231], ["O", 0.4204, 0.8773, 0.9605], ["Ti", 0.1078, 0.3182, 0.1841], ["O", 0.3465, 0.2751, 0.4307], ["Nd", 0.6375, 0.1989, 0.9271], ["O", 0.7934, 0.3661, 0.5455], ["Ti", 0.4692, 0.408, 0.8231], ["O", 0.2511, 0.2349, 0.175], ["Ti", 0.7588, 0.8348, 0.9855], ["Ti", 0.8874, 0.8898, 0.2555], ["O", 0.4773, 0.8502, 0.2296], ["O", 0.4365, 0.6227, 0.0666], ["O", 0.8105, 0.7567, 0.3179], ["O", 0.5252, 0.6419, 0.336], ["O", 0.2806, 0.1163, 0.6241], ["O", 0.8355, 0.1155, 0.5754], ["O", 0.0679, 0.1519, 0.5049], ["Ti", 0.634, 0.7563, 0.2804], ["Ti", 0.8064, 0.5178, 0.6207], ["O", 0.4974, 0.0872, 0.7912], ["O", 0.1803, 0.2387, 0.824], ["O", 0.0801, 0.6139, 0.3531], ["Ti", 0.5242, 0.933, 0.0812], ["O", 0.6824, 0.5968, 0.5414], ["O", 0.6159, 0.8352, 0.4308], ["O", 0.487, 0.0901, 0.0817], ["Ti", 0.0882, 0.8715, 0.0642], ["Nd", 0.027, 0.393, 0.89], ["Ti", 0.9868, 0.0209, 0.5528], ["Ti", 0.5025, 0.9303, 0.8121], ["O", 0.1588, 0.4727, 0.5503], ["O", 0.3254, 0.4798, 0.2821], ["Nd", 0.7885, 0.1616, 0.3678], ["O", 0.2565, 0.6765, 0.6595], ["O", 0.0978, 0.8381, 0.8832], ["O", 0.0515, 0.8754, 0.2428], ["O", 0.0447, 0.0599, 0.722], ["O", 0.6213, 0.4717, 0.9308], ["Ti", 0.2673, 0.5045, 0.6791], ["Ti", 0.1386, 0.1897, 0.678], ["O", 0.0785, 0.4576, 0.1086], ["O", 0.9638, 0.8654, 0.6423], ["O", 0.4217, 0.5678, 0.7788], ["O", 0.1181, 0.3664, 0.3524], ["O", 0.6034, 0.0596, 0.3189], ["O", 0.8223, 0.4266, 0.7705], ["Nd", 0.4593, 0.2365, 0.2505], ["Ti", 0.3178, 0.9544, 0.5807], ["Ti", 0.9286, 0.1431, 0.0859], ["O", 0.807, 0.1849, 0.8092], ["O", 0.3616, 0.0465, 0.3262], ["O", 0.4322, 0.3082, 0.9473], ["O", 0.3503, 0.3576, 0.7094], ["O", 0.9742, 0.0132, 0.9744], ["O", 0.1517, 0.9391, 0.5132], ["O", 0.4735, 0.0096, 0.5411], ["O", 0.1913, 0.9904, 0.0953], ["O", 0.8049, 0.2345, 0.061], ["O", 0.5841, 0.3237, 0.7456], ["Ti", 0.5774, 0.5419, 0.0808], ["Nd", 0.2816, 0.1479, 0.9769], ["Nd", 0.3273, 0.6794, 0.2386], ["Ti", 0.0167, 0.482, 0.4224], ["O", 0.9423, 0.5792, 0.5539], ["O", 0.3501, 0.8869, 0.7272], ["O", 0.6754, 0.858, 0.1399], ["O", 0.6913, 0.6944, 0.9577], ["O", 0.8301, 0.873, 0.8352], ["O", 0.9929, 0.1977, 0.2403], ["Nd", 0.1066, 0.7335, 0.5379], ["Nd", 0.287, 0.7064, 0.8856], ["O", 0.179, 0.5193, 0.8199], ["Nd", 0.475, 0.2206, 0.5945], ["O", 0.0055, 0.3026, 0.6839], ["Ti", 0.7622, 0.5554, 0.8746], ["Ti", 0.4931, 0.9597, 0.3779], ["O", 0.5872, 0.8323, 0.7131], ["O", 0.3492, 0.8247, 0.4645], ["O", 0.6346, 0.9558, 0.9433], ["O", 0.8853, 0.4619, 0.325]]}, "structure_after_r2scan": {"lattice_angstrom": [[10.633, 0.174, -0.203], [0.174, 11.546, -0.385], [-0.203, -0.385, 10.765]], "sites_fractional": [["Nd", 0.1732, 0.1149, 0.3245], ["Nd", 0.4816, 0.6754, 0.5551], ["Nd", 0.9672, 0.6326, 0.1641], ["Ti", 0.7944, 0.2578, 0.7229], ["Ti", 0.9858, 0.9384, 0.8304], ["O", 0.5662, 0.4346, 0.1597], ["O", 0.8984, 0.5509, 0.9693], ["Nd", 0.7709, 0.7985, 0.6098], ["O", 0.8198, 0.0432, 0.198], ["O", 0.0065, 0.2703, 0.0285], ["O", 0.8187, 0.6477, 0.7409], ["O", 0.1634, 0.7411, 0.1055], ["O", 0.7073, 0.6192, 0.1666], ["Nd", 0.7013, 0.483, 0.3331], ["O", 0.413, 0.4808, 0.5388], ["O", 0.9064, 0.8193, 0.0814], ["O", 0.8607, 0.968, 0.4328], ["O", 0.6244, 0.3108, 0.3836], ["Ti", 0.2966, 0.408, 0.4247], ["O", 0.4028, 0.8609, 0.9477], ["Ti", 0.0981, 0.3372, 0.1696], ["O", 0.3558, 0.2563, 0.402], ["Nd", 0.6228, 0.1478, 0.9312], ["O", 0.8703, 0.407, 0.4849], ["Ti", 0.4816, 0.3765, 0.8406], ["O", 0.241, 0.2407, 0.1558], ["Ti", 0.7542, 0.8321, 0.9789], ["Ti", 0.8702, 0.9063, 0.2526], ["O", 0.4806, 0.8551, 0.2361], ["O", 0.4297, 0.6387, 0.0703], ["O", 0.821, 0.7608, 0.3155], ["O", 0.5398, 0.6409, 0.3326], ["O", 0.2563, 0.1307, 0.5884], ["O", 0.7427, 0.1752, 0.5844], ["O", 0.0219, 0.1405, 0.4964], ["Ti", 0.6411, 0.7539, 0.2776], ["Ti", 0.8346, 0.5248, 0.6068], ["O", 0.4453, 0.0659, 0.8217], ["O", 0.1777, 0.24, 0.8246], ["O", 0.1056, 0.6143, 0.3522], ["Ti", 0.5093, 0.9222, 0.0825], ["O", 0.6978, 0.5935, 0.5323], ["O", 0.6203, 0.8373, 0.4389], ["O", 0.4762, 0.0764, 0.0973], ["Ti", 0.0952, 0.893, 0.0824], ["Nd", 0.0306, 0.4027, 0.8811], ["Ti", 0.9964, 0.9897, 0.5418], ["Ti", 0.4623, 0.9102, 0.7943], ["O", 0.1725, 0.4721, 0.5498], ["O", 0.3444, 0.4607, 0.2855], ["Nd", 0.8064, 0.1782, 0.3802], ["O", 0.3023, 0.6573, 0.6845], ["O", 0.107, 0.8451, 0.8927], ["O", 0.04, 0.9306, 0.2492], ["O", 0.0409, 0.0537, 0.7212], ["O", 0.6333, 0.4716, 0.9224], ["Ti", 0.2909, 0.4921, 0.6902], ["Ti", 0.1077, 0.189, 0.6782], ["O", 0.1171, 0.4695, 0.0963], ["O", 0.9744, 0.8597, 0.645], ["O", 0.4148, 0.5249, 0.8334], ["O", 0.1252, 0.3594, 0.3506], ["O", 0.5882, 0.0885, 0.3561], ["O", 0.8074, 0.4326, 0.7495], ["Nd", 0.4741, 0.2725, 0.2186], ["Ti", 0.3104, 0.9845, 0.5563], ["Ti", 0.8995, 0.1588, 0.0876], ["O", 0.8174, 0.167, 0.8475], ["O", 0.3372, 0.9922, 0.3809], ["O", 0.4472, 0.2839, 0.9672], ["O", 0.3735, 0.3386, 0.7066], ["O", 0.9815, 0.0224, 0.9884], ["O", 0.1422, 0.927, 0.4906], ["O", 0.4858, 0.0129, 0.5637], ["O", 0.2139, 0.9972, 0.108], ["O", 0.7466, 0.2251, 0.0995], ["O", 0.6123, 0.2832, 0.7617], ["Ti", 0.5781, 0.5551, 0.0676], ["Nd", 0.2841, 0.1291, 0.9666], ["Nd", 0.3155, 0.6604, 0.2556], ["Ti", 0.0203, 0.4866, 0.4145], ["O", 0.9601, 0.6077, 0.5444], ["O", 0.3175, 0.8909, 0.693], ["O", 0.6786, 0.8599, 0.1433], ["O", 0.6788, 0.6977, 0.9419], ["O", 0.8281, 0.8789, 0.8328], ["O", 0.9831, 0.2045, 0.2375], ["Nd", 0.1432, 0.7269, 0.5539], ["Nd", 0.2791, 0.6832, 0.9129], ["O", 0.168, 0.522, 0.809], ["Nd", 0.5159, 0.2203, 0.5569], ["O", 0.9719, 0.2873, 0.6956], ["Ti", 0.7655, 0.5643, 0.8679], ["Ti", 0.5115, 0.9641, 0.3915], ["O", 0.5749, 0.8156, 0.7057], ["O", 0.3221, 0.7527, 0.4474], ["O", 0.6224, 0.9432, 0.9451], ["O", 0.9179, 0.4748, 0.271]]}, "run_times": ["r²SCAN and HSE06 on the channel's crystal in our DFT code (8 atoms): 85 s on 16 vCPUs (Intel Xeon).", "melt, quench and vibrations of the glass with PET-MAD, 6 runs (98 atoms): 1,600 to 2,170 s each on 4 vCPUs (AMD EPYC).", "r²SCAN relaxation of the glass in our DFT code, 6 runs (98 atoms): 562 to 1,121 s each on 16 vCPUs (Intel Xeon).", "levels of the glass in our DFT code, once with HSE06 and twice with dielectric-dependent PBE0, 6 runs (98 atoms): 408 to 662 s each on 16 vCPUs (Intel Xeon).", "melt and quench of the insulator on the channel with PET-MAD, 10 runs (226 atoms): 522 to 1,366 s each on 16 vCPUs (AMD EPYC, Intel Xeon).", "r²SCAN relaxation of the stack in our DFT code, 10 runs (226 atoms): 330 to 969 s each on 16 vCPUs (AMD EPYC, Intel Xeon)."]}